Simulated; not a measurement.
{"title": "Selective deposition: the packing of a layer of CF₃C₂H₄SH [3,3,3-trifluoropropanethiol] on bare Ru(0001)", "series": [{"series": "Selective deposition: a layer of CF₃C₂H₄SH [3,3,3-trifluoropropanethiol] on each surface", "what_changes": "the surface"}, {"series": "Selective deposition: a layer of each inhibitor on bare Ru(0001)", "what_changes": "the inhibitor"}], "layer": "a layer of C₃H₄SF₃ from CF₃C₂H₄SH, held by S–Ru bonds", "equation": "CF₃C₂H₄SH → C₃H₄SF₃* + ½ H₂", "notation": "A star marks what is bound to the surface.", "method": {"slab": "The slab was cut from the bulk crystal, with 4 atomic layers. The lowest 2 are held at the bulk's places. Its pattern was then repeated in a wider cell. For this record DFT relaxed all but the 50 held atoms of the slab's 100 (Ru₁₀₀), in a periodic cell of 13.49 by 13.49 Å at 120° (1.57 nm²) that is 25 Å high.", "dft": "Plane-wave PAW DFT, with a cutoff of 570 eV (around which the plane waves fade out), a 2×2 mesh of k-points shifted from Γ by 0.5 and 0.5 of a step, Gaussian smearing of 0.2 eV and a dipole correction. Each gas is one molecule in a box, at the same cutoff. Structures were converged on r²SCAN+rVV10's own forces, nearly always to 0.04 eV/Å, and to 0.1 unless a doubt says otherwise, by our optimiser, in which a learned potential only chooses the next point. Each energy is then a single point with a search for lower electronic states, magnetic ones included. The values in optB88-vdW, rev-vdW-DF2 and RPBE are such single points on r²SCAN+rVV10's structures, and not those methods' own minima or saddles. RPBE has no dispersion term, so can put a state that dispersion binds, as it does a large adsorbed molecule, far too high.", "form": "Its form is the product of a first reaction on the clean face: scission of its S–H bond. Our rule on r²SCAN+rVV10's rates picked it as the likeliest to last, of the forms that were calculated. The hydrogen that it leaves on the face is taken to go as H₂, with no barrier calculated. The fragment may well go on to lose more, which this layer leaves out.", "search": "Molecules were added one at a time, from 981 starts in all, which the potential PET-MAD (PET-MAD-S 1.6, learned from r²SCAN without spin), with D3(BJ) added, relaxed and ranked. The molecules could change their sites, and evenly spaced starts were tried too. The best were also annealed from 450 K with a second learned potential. At each listed coverage DFT took a few steps from the best few of each search, and relaxed the lowest. A lower packing may exist.", "lower_forms": "In r²SCAN+rVV10, the search for a precursor's reactions on this layer found the layer with a hole 0.25 eV lower. In r²SCAN+rVV10, a start from the packing of an inhibitor with other tails found the cell with 2 molecules 0.03 eV lower, the cell with 3 molecules 0.07 eV lower, the cell with 7 molecules 0.03 eV lower and the cell with 9 molecules 0.22 eV lower. DFT relaxed each such form, in which molecules or protons have moved, and perhaps some of the face's own atoms and bonds. The energies below are the lowest forms', but the structures, their other properties and the run times are the first search's. The energy of taking one molecule from the full layer, or of filling its hole, doesn't use that other inhibitor's packing. RPBE wasn't run on all those forms, so some energies lack it."}, "known_errors": ["This method's transition states missed our check against measurements: r²SCAN+rVV10 put 18 of 19, mostly of small molecules on silicon and metals, lower against the gas than experiments do, and was off by 0.38 eV on average (76% of their mean size, or 3.7 decades in a rate at 250 °C), and rev-vdW-DF2 by 0.30 eV (59%). A second check judged r²SCAN+rVV10's mean errors by pass marks that we fixed beforehand. Its measurements are mostly of small molecules, and its desorptions mostly of weakly bound ones, near 200 K. The 55 free-energy barriers to desorption from metals were 22% off, mostly too high, which passes, but is no better than guessing one value for all (rev-vdW-DF2 was 30% off, mostly too low, and misses). Without Au and Ag r²SCAN+rVV10's error is 32%, which would miss. The 31 on bare oxides and graphite were 18% off, which passes (rev-vdW-DF2 was 29% off, and misses). The 20 prefactors of desorption were 1.5 decades off, mostly too high, which only just passes, but is no better than guessing one value for all. The 16 free-energy barriers to a first reaction on metals were 26% off, mostly too low, which misses (rev-vdW-DF2 was 26% off, mostly too low, and misses). The 14 free-energy barriers to a layer's decomposition on metals were 51% off, mostly too high, which misses, and is no better than guessing one value for all (rev-vdW-DF2 was 50% off, and misses). The worst was four times too high, in a perfect layer that left its fragments no free site, and 3 more layers gave no value. The 10 chances that a precursor reacts at a collision were 4.2 decades off, too high in 8, which misses, and is no better than guessing one value for all (rev-vdW-DF2 was 4.0 decades off, too high in 8, and misses). About half of those references are our estimates from the dose that saturates a face, whereas the calculation is for its best site. The 12 chances that H₂ or CH₄ reacts at a collision with a metal were 1.6 decades off, too high in 12, which passes (rev-vdW-DF2 was 1.0 decades off, too high in 10, and passes). The 43 full layers' densities were 27% off, which misses. On metals the outcome was right for 42 of 43 molecules that react on heating, and 18 of 27 that leave whole, which misses. Another 5 of its slowest cases hadn't ended. No rate was checked for a precursor of Mo, Ru or Hf, on a native oxide, or for any precursor on a layer.", "Of 30 random early layers that were searched again, twice as hard and from another seed, 28 (nine on conductors) were compared in r²SCAN+rVV10, as the other two had since been given another form. The full layer's count changed in 10 (36%), by one molecule in seven and by two in three, so its density is rough. At the same coverage the mean energy of adding moved by 0.05 eV on average (4% of its mean size), either way. The first molecule's moved by over 0.1 eV in five, and by 0.69 eV (32%) at most.", "Every molecule takes one form, that of the first on the clean face, and counts only if it lies about as close to the face as that. Later reactions, such as further bonds to the face or cross-links, are left out, as are the barriers to adding each molecule. The cell holds a whole number of molecules, so the density comes in steps of 0.63 per nm². A real layer has disorder and gaps that so small a cell can't show.", "Energies are electronic ones, extrapolated to no smearing, with no zero-point, thermal or entropy terms and no spin–orbit coupling. They hold for this slab and coverage, and the slab's size wasn't varied for this case.", "These are calculated steps on ideal slabs, and no forecast of whether or where a film grows, even where the methods agree. A rule that we built on such steps called 22 of 50 published cases of selective deposition rightly (44%), where always saying “no selectivity” gets 25."], "coverages": {"about": "An energy of adding is the equation's, for each molecule that was added since the row before, and is negative where that is favourable. Heights are those of each molecule's top atom above the clean face's four highest heavy atoms. The hidden share and the widest opening (a circle's diameter) are of the molecules' van der Waals spheres, seen from straight above. The spacing is the mean distance to the nearest molecule's foot. Charges are Bader's, for each molecule's largest fragment. All but the energies are r²SCAN+rVV10's.", "in_order": [{"molecules": 0, "per_nm2": 0.0, "dipole_e_Å": 0.04, "work_function_eV": 5.14}, {"molecules": 1, "per_nm2": 0.6, "energy_of_adding_eV": {"r²SCAN+rVV10": -2.68, "rev-vdW-DF2": -2.43, "optB88-vdW": -2.36, "RPBE": -1.55}, "bonds_to_the_face": {"S–Ru": {"for_each_molecule": 3.0, "mean_Å": 2.29}}, "heights_Å": [5.8], "spacing_Å": 13.5, "hidden_share": 0.15, "widest_opening_Å": 10.0, "charge_e": -0.29, "dipole_e_Å": 0.09, "work_function_eV": 5.08}, {"molecules": 2, "per_nm2": 1.3, "bonds_to_the_face": {"S–Ru": {"for_each_molecule": 3.0, "mean_Å": 2.29}}, "heights_Å": [5.6, 5.9], "spacing_Å": 7.1, "hidden_share": 0.32, "widest_opening_Å": 8.6, "charge_e": -0.3, "dipole_e_Å": 0.14, "work_function_eV": 5.02}, {"molecules": 3, "per_nm2": 1.9, "bonds_to_the_face": {"S–Ru": {"for_each_molecule": 3.0, "mean_Å": 2.3}}, "heights_Å": [5.7, 5.9, 6.0], "spacing_Å": 5.4, "hidden_share": 0.49, "widest_opening_Å": 7.3, "charge_e": -0.32, "dipole_e_Å": 0.23, "work_function_eV": 4.91}, {"molecules": 4, "per_nm2": 2.5, "bonds_to_the_face": {"S–Ru": {"for_each_molecule": 3.0, "mean_Å": 2.3}}, "heights_Å": [5.7, 5.7, 5.8, 6.1], "spacing_Å": 4.9, "hidden_share": 0.62, "widest_opening_Å": 3.9, "charge_e": -0.33, "dipole_e_Å": 0.21, "work_function_eV": 4.92}, {"molecules": 5, "per_nm2": 3.2, "bonds_to_the_face": {"S–Ru": {"for_each_molecule": 3.0, "mean_Å": 2.31}}, "heights_Å": [5.4, 5.8, 6.1, 6.1, 6.1], "spacing_Å": 4.8, "hidden_share": 0.75, "widest_opening_Å": 3.9, "charge_e": -0.34, "dipole_e_Å": 0.23, "work_function_eV": 4.89}, {"molecules": 6, "per_nm2": 3.8, "bonds_to_the_face": {"S–Ru": {"for_each_molecule": 3.0, "mean_Å": 2.31}}, "heights_Å": [5.4, 5.7, 5.7, 5.9, 6.1, 6.2], "spacing_Å": 4.7, "hidden_share": 0.9, "widest_opening_Å": 1.6, "charge_e": -0.35, "dipole_e_Å": 0.25, "work_function_eV": 4.85}, {"molecules": 7, "per_nm2": 4.4, "bonds_to_the_face": {"S–Ru": {"for_each_molecule": 2.9, "mean_Å": 2.32}}, "heights_Å": [5.7, 6.0, 6.1, 6.2, 6.2, 6.2, 6.4], "spacing_Å": 4.4, "hidden_share": 0.98, "widest_opening_Å": 0.6, "charge_e": -0.35, "dipole_e_Å": 0.18, "work_function_eV": 4.92}, {"molecules": 8, "per_nm2": 5.1, "bonds_to_the_face": {"S–Ru": {"for_each_molecule": 3.0, "mean_Å": 2.36}}, "heights_Å": [5.9, 6.0, 6.2, 6.2, 6.4, 6.5, 6.7, 6.9], "spacing_Å": 4.1, "hidden_share": 0.99, "widest_opening_Å": 0.3, "charge_e": -0.36, "dipole_e_Å": -0.01, "work_function_eV": 5.14}, {"molecules": 9, "per_nm2": 5.7, "is": "the full layer", "bonds_to_the_face": {"S–Ru": {"for_each_molecule": 2.9, "mean_Å": 2.38}}, "heights_Å": [6.8, 6.8, 6.9, 6.9, 6.9, 6.9, 6.9, 7.0, 7.0], "spacing_Å": 3.9, "hidden_share": 1.0, "widest_opening_Å": 0.1, "charge_e": -0.35, "dipole_e_Å": -0.09, "work_function_eV": 5.23}, {"molecules": 10, "per_nm2": 6.3, "is": "one more than the full layer", "bonds_to_the_face": {"S–Ru": {"for_each_molecule": 2.9, "mean_Å": 2.43}}, "heights_Å": [6.4, 6.5, 6.5, 6.5, 6.8, 6.9, 6.9, 6.9, 6.9, 7.0], "spacing_Å": 3.6, "hidden_share": 1.0, "widest_opening_Å": 0.0, "charge_e": -0.35, "dipole_e_Å": -0.29, "work_function_eV": 5.45}]}, "full_layer": {"criterion": "By our own criterion the layer is full once further molecules would each gain over 2.0 eV less than the first, on average. That is, roughly and within bounds of our own, how much more weakly a molecule could bind and still be taken up and stay at 200 °C.", "molecules": 9, "per_nm2": 5.7, "count_by_each_method_among_the_listed_coverages": {"r²SCAN+rVV10": 9, "rev-vdW-DF2": 9, "optB88-vdW": 9, "RPBE": 7}}, "values": [{"quantity": "the energy of adding the first molecule", "eV": {"r²SCAN+rVV10": -2.68, "rev-vdW-DF2": -2.43, "optB88-vdW": -2.36, "RPBE": -1.55}, "agreement": "The slab's 3 methods with dispersion agree on the sign, and span 0.32 eV, or 12% of r²SCAN+rVV10's value. RPBE, without dispersion, has the same sign as r²SCAN+rVV10."}, {"quantity": "the mean energy of adding a molecule, up to the full layer", "eV": {"r²SCAN+rVV10": -2.37, "rev-vdW-DF2": -2.09, "optB88-vdW": -2.15, "RPBE": -0.73}, "agreement": "The slab's 3 methods with dispersion agree on the sign, and span 0.28 eV, or 12% of r²SCAN+rVV10's value. RPBE, without dispersion, has the same sign as r²SCAN+rVV10."}], "notes": ["On a 3×3 mesh of k-points, r²SCAN+rVV10 moves the first molecule's energy by +0.03 eV (1%).", "On a 3×3 mesh of k-points, r²SCAN+rVV10 moves the full layer's mean energy by +0.01 eV (0%)."], "structure": {"about": "The full layer as r²SCAN+rVV10 relaxed it, in Å, without the hydrogens on carbon. The vacuum lies along +z.", "cell_in_the_plane": [[13.49, 0.0], [-6.74, 11.68]], "molecules": ["F 11.77 0.26 19.22; C 12.07 0.89 18.09; F 11.60 2.15 18.18; F 13.41 0.99 18.01; C 11.50 0.17 16.89; C 11.86 0.84 15.58; S 10.91 0.09 14.14", "F 11.09 4.91 18.26; C 9.75 4.73 18.14; F 9.34 4.06 19.21; F 9.20 5.97 18.19; C 9.40 4.03 16.85; C 9.81 4.85 15.65; S 9.49 3.95 14.07", "F 7.13 7.77 19.15; C 7.49 8.59 18.16; F 6.97 9.80 18.42; F 8.84 8.74 18.22; C 7.07 8.08 16.80; C 7.39 9.10 15.73; S 6.83 8.59 14.05", "F 2.58 0.19 19.24; C 3.05 0.84 18.18; F 2.55 2.10 18.20; F 4.39 0.97 18.33; C 2.70 0.13 16.89; C 3.32 0.82 15.69; S 2.71 0.07 14.11", "F 0.38 3.95 19.16; C 0.77 4.73 18.16; F 0.24 5.96 18.36; F 2.12 4.89 18.25; C 0.37 4.18 16.81; C 0.88 5.05 15.68; S 0.04 4.64 14.09", "F -1.98 7.70 19.15; C -1.54 8.52 18.20; F -2.10 9.73 18.41; F -0.21 8.69 18.39; C -1.84 8.00 16.81; C -1.38 9.02 15.79; S -1.48 8.49 14.04", "F 7.17 0.36 19.34; C 7.60 0.96 18.23; F 7.05 2.19 18.19; F 8.94 1.15 18.37; C 7.27 0.15 17.00; C 7.74 0.77 15.69; S 6.96 -0.21 14.32", "F 5.05 4.08 19.20; C 5.30 4.76 18.08; F 4.72 5.98 18.20; F 6.64 5.00 18.03; C 4.82 4.04 16.85; C 5.08 4.83 15.59; S 4.26 4.03 14.13", "F 2.74 7.87 19.25; C 3.09 8.67 18.24; F 2.57 9.89 18.49; F 4.43 8.82 18.30; C 2.63 8.12 16.92; C 3.02 8.99 15.73; S 1.91 8.52 14.32"], "atoms_of_the_face_that_they_are_bonded_to": "Ru 12.14 0.77 12.28; Ru 9.49 0.79 12.33; Ru 6.74 0.80 12.30; Ru 4.02 0.76 12.29; Ru 1.36 0.79 12.33; Ru 10.78 3.12 12.31; Ru 8.08 3.11 12.33; Ru 5.41 3.11 12.33; Ru 2.70 3.12 12.31; Ru 0.03 3.10 12.32; Ru 9.43 5.45 12.30; Ru 4.05 5.45 12.31; Ru 1.32 5.44 12.29; Ru -1.32 5.45 12.30; Ru 8.10 7.76 12.32; Ru 5.38 7.77 12.33; Ru 2.72 7.76 12.33; Ru -0.02 7.78 12.32; Ru -2.75 7.75 12.29; Ru 6.75 10.09 12.30; Ru 4.09 10.14 12.33; Ru 1.38 10.14 12.65; Ru -1.35 10.08 12.32; Ru -4.02 10.13 12.30"}, "run_times": ["search for a layer's packing with the learned potential PET-MAD and D3(BJ), 10 runs (111 to 210 atoms): 266 to 695 s each on 32 vCPUs (Intel Xeon).", "r²SCAN+rVV10 relaxation, with the learned potential PET-MAD choosing the steps, 3 runs (100 to 188 atoms): 107 to 375 s each on 16 vCPUs (AMD EPYC, Intel Xeon).", "r²SCAN+rVV10 single point, with a search for lower electronic states, 13 runs (100 to 210 atoms): 1,352 to 5,414 s each on 16 vCPUs (AMD EPYC, Intel Xeon).", "anneals by molecular dynamics, and relaxations with a learned potential, and not DFT, 10 runs (111 to 210 atoms): 61 to 234 s each on one shared H100.", "r²SCAN+rVV10 start of a relaxation, with the learned potential PET-MAD choosing the steps, 50 runs (111 to 210 atoms): 165 to 1,480 s each on 16 vCPUs (AMD EPYC, Intel Xeon).", "r²SCAN+rVV10 relaxation of a molecule in the DFT code, with the learned potential PET-MAD choosing the steps, 2 runs (2 to 12 atoms): 24 to 67 s each on 8 vCPUs (AMD EPYC, Intel Xeon).", "r²SCAN+rVV10 single point of a molecule in the DFT code, with a search for lower electronic states, 2 runs (2 to 12 atoms): 29 to 92 s each on 8 vCPUs (AMD EPYC, Intel Xeon).", "search for a layer's weakest molecule with the learned potential PET-MAD and D3(BJ) (199 atoms): 109 s on 16 vCPUs (Intel Xeon).", "rev-vdW-DF2 single point, with a search for lower electronic states, 12 runs (100 to 210 atoms): 731 to 3,800 s each on 16 vCPUs (AMD EPYC, Intel Xeon).", "optB88-vdW single point, with a search for lower electronic states, 12 runs (100 to 210 atoms): 727 to 3,614 s each on 16 vCPUs (AMD EPYC, Intel Xeon).", "RPBE single point, with a search for lower electronic states, 12 runs (100 to 210 atoms): 770 to 4,706 s each on 16 vCPUs (AMD EPYC, Intel Xeon).", "rev-vdW-DF2 single point of a molecule in the DFT code, with a search for lower electronic states, 2 runs (2 to 12 atoms): 18 to 84 s each on 8 vCPUs (AMD EPYC, Intel Xeon).", "optB88-vdW single point of a molecule in the DFT code, with a search for lower electronic states, 2 runs (2 to 12 atoms): 18 to 73 s each on 8 vCPUs (AMD EPYC, Intel Xeon).", "RPBE single point of a molecule in the DFT code, with a search for lower electronic states, 2 runs (2 to 12 atoms): 11 to 12 s each on 8 vCPUs (AMD EPYC).", "r²SCAN+rVV10 single point, with a search for lower electronic states, 3 runs (100 to 199 atoms): 1,031 to 1,348 s each on 32 vCPUs (AMD EPYC)."]}